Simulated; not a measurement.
{"reaction": "Sn(dmamp)2 → Sn(dmamp) + dmamp", "what": "Loss of dmamp from bis(1-dimethylamino-2-methyl-2-propoxo)tin as a radical, in the gas", "ligands": {"dmamp": "1-dimethylamino-2-methyl-2-propoxo"}, "about": "Each species is calculated as one uncharged molecule in vacuum, in its lowest form found, whatever its form in a real solid, liquid or vapour. Molecules are chosen to fill series, and some have never been made.", "series": ["Loss of dmamp from M(dmamp)2 as a radical, in the gas", "Loss of X from SnX2 as a radical, in the gas"], "method": {"program": "The DFT code, in Gaussian basis sets, with all electrons and scalar relativity (X2C).", "structures": "Shapes, conformers and spins were searched with the learned potential OrbMol-v2. The lowest few of each spin were then relaxed in PBE0-D3(BJ), which also gave the harmonic vibrations. That used x2c-TZVPPall on C and H, and the energies' basis on other atoms.", "energies": "Single points on those structures, each with a search for lower electronic states, in x2c-TZVPPall (quadruple zeta from K on) with added diffuse functions, and with no counterpoise correction. Open shells are unrestricted, and so is a singlet where that lowers it. Each species has the spin that is lowest in ωB97M-V, which is the main method. ωB97M(2) is a double hybrid.", "thermal_terms": "An ideal gas at 1 bar, of rigid rotors with PBE0-D3(BJ)'s unscaled harmonic vibrations. The entropy of modes under about 100 cm⁻¹ is damped by Grimme's formula. Only one conformer counts, so entropies and free energies of floppy molecules are rough. All the methods share these terms, and the spin–orbit shift.", "charges_and_bond_orders": "Intrinsic charges and spin populations come from the DFT code's own form of intrinsic atomic orbitals, and bond orders are Wiberg–Mayer indices in similar orbitals.", "spin_orbit_coupling": "Its shift is that of self-consistent two-component PBE0, in a triple-zeta basis with spin–orbit core potentials on heavy atoms. A light degenerate radical has its first-order lowering instead, and a free F, Cl or Br atom has its hydride's shift plus that lowering (an atom's from the DFT code's built-in PBE atom)."}, "check_against_measurements": "This reaction counts as unchecked, as the check had too few cases like it. On 36 measured main-group bond enthalpies (nearly all to H, halogens or alkyls, and none of them to Ga or In), ωB97M-V is off by a mean of 10 kJ/mol (3.1%), and passes the marks that were set beforehand.", "check_of_the_search": "Of 139 random reactions that were searched again, with 2.5 times the effort and other random starts, 0 of 263 species and 2 of 32 saddles came out over 4 kJ/mol lower. The largest fall in a barrier was 41 kJ/mol (13%). The reaction enthalpies moved by a mean of 0.1 kJ/mol (0.04%). That leaves out 1 whose repeat hadn't ended.", "products_less_reactants": {"enthalpy_at_298_K_kJ_per_mol": {"ωB97M-V": 395.8, "PBE0-D3(BJ)": 359.8, "r²SCAN-D4": 350.9, "ωB97M(2)": 403.0}, "agreement": "The 4 values agree on its sign. They span 52 kJ/mol, or 13% of ωB97M-V's.", "its_parts_kJ_per_mol": {"ωB97M-V electronic energy": 408.0, "spin–orbit shift": -1.5, "PBE0-D3(BJ) zero-point energy": -11.7, "heating to 298 K": 1.0}, "PBE0-D3(BJ)_entropy_at_298_K_J_per_mol_K": 229, "ωB97M-V_Gibbs_energy_at_1_bar_kJ_per_mol": {"298 K": 328, "500 K": 279, "700 K": 231}, "D3(BJ)_dispersion's_part_of_PBE0's_value_kJ_per_mol": 28.2}, "the_broken_bond_in_PBE0-D3(BJ)": {"ligand": "dmamp", "binds": "by 2 of its 2 possible donor atoms", "distances_Å": {"Sn–O": 2.06, "Sn–N": 2.575}, "sum_of_those_bonds'_orders": 0.89, "ligand's_intrinsic_charge_e": -0.4, "ligand's_Bader_charge_e": -0.65, "electronic_energy_to_part_the_unrelaxed_fragments_kJ_per_mol": 409, "their_relaxation_afterwards_kJ_per_mol": {"the rest": -4, "the ligand": -34}}, "ceilings_on_the_rate": {"method": "A rough ceiling, as no path was searched: the equilibrium constant, times the rate at which the two products would rejoin if every collision of hard spheres 5 Å across did so, and at most kT/h. A barrier to rejoining, a change of spin or the need to line up makes the real rate lower, perhaps by powers of ten. It's the forward rate alone, in the high-pressure limit, so a small molecule at a reactor's pressure can be far slower, and a surface far faster. The rates aren't checked against measurements, and an error of 10 kJ/mol changes one 8-fold at 300 °C. The methods share their entropies, whose error can be tenfold too, and isn't in the spread.", "200 °C": {"log10_of_the_rate_per_s": {"ωB97M-V": -21.9, "PBE0-D3(BJ)": -17.9, "r²SCAN-D4": -16.9, "ωB97M(2)": -22.7}, "spread_across_methods_in_powers_of_ten": 5.8, "in_ωB97M-V": {"set_by": "the products' parting", "ΔH_kJ_per_mol": 394, "log10_of_the_prefactor_of_exp(−ΔH/RT)_per_s": 21.6}}, "300 °C": {"log10_of_the_rate_per_s": {"ωB97M-V": -14.3, "PBE0-D3(BJ)": -11.0, "r²SCAN-D4": -10.2, "ωB97M(2)": -14.9}, "spread_across_methods_in_powers_of_ten": 4.8, "in_ωB97M-V": {"set_by": "the products' parting", "ΔH_kJ_per_mol": 393, "log10_of_the_prefactor_of_exp(−ΔH/RT)_per_s": 21.6}}, "400 °C": {"log10_of_the_rate_per_s": {"ωB97M-V": -8.9, "PBE0-D3(BJ)": -6.1, "r²SCAN-D4": -5.4, "ωB97M(2)": -9.4}, "spread_across_methods_in_powers_of_ten": 4.0, "in_ωB97M-V": {"set_by": "the products' parting", "ΔH_kJ_per_mol": 392, "log10_of_the_prefactor_of_exp(−ΔH/RT)_per_s": 21.5}}}, "species": [{"species": "Sn(dmamp)2", "name": "bis(1-dimethylamino-2-methyl-2-propoxo)tin", "formula": "C12H28N2O2Sn", "spin": "singlet", "spins_tried": ["singlet", "triplet"], "starts_relaxed": {"by the learned potential": 38, "by DFT, until clearly higher": 5}, "in_PBE0-D3(BJ)": {"bonds_to_the_centre": [{"ligand": "dmamp", "count": 1, "binds": "by 2 of its 2 possible donor atoms", "distances_Å": {"Sn–O": 2.06, "Sn–N": 2.575}, "sum_of_those_bonds'_orders": 0.89, "ligand's_intrinsic_charge_e": -0.4}, {"ligand": "dmamp", "count": 1, "binds": "by 2 of its 2 possible donor atoms", "distances_Å": {"Sn–O": 2.042, "Sn–N": 2.457}, "sum_of_those_bonds'_orders": 0.95, "ligand's_intrinsic_charge_e": -0.39}], "angles_degrees": {"N–Sn–N": [144], "N–Sn–O": [73, 74, 79, 86], "O–Sn–O": [97]}, "centre's_charge_e": {"intrinsic": 0.78, "Bader": 1.29}, "dipole_moment_D": 0.77, "highest_filled_level_eV": -5.56, "orbital_gap_eV": 5.34, "zero_point_energy_kJ_per_mol": 1050.7, "entropy_at_298_K_J_per_mol_K": 623, "strongest_harmonic_infrared_bands_[cm⁻¹,km/mol]": [[970, 99], [1188, 99], [2994, 105], [3003, 332], [3124, 132]], "atoms_Å": "Sn 0.000 0.000 0.000; O 0.509 1.737 0.983; C 1.840 1.974 1.315; C 2.617 2.443 0.082; C 1.883 3.082 2.365; C 2.437 0.713 1.970; N 2.210 -0.520 1.217; C 3.273 -0.811 0.267; C 2.025 -1.660 2.104; H 3.686 2.553 0.281; H 2.224 3.410 -0.234; H 2.484 1.756 -0.755; H 1.305 2.790 3.244; H 2.906 3.308 2.676; H 1.440 3.989 1.952; H 1.929 0.597 2.928; H 3.508 0.846 2.179; H 3.431 0.025 -0.408; H 3.000 -1.683 -0.328; H 4.219 -1.023 0.785; H 1.153 -1.495 2.732; H 2.916 -1.831 2.725; H 1.841 -2.556 1.509; O -0.923 -0.906 1.580; C -1.874 -0.256 2.369; C -1.256 0.133 3.712; C -3.031 -1.219 2.634; C -2.361 1.056 1.695; N -2.203 1.062 0.243; C -2.251 2.421 -0.278; C -3.164 0.211 -0.441; H -0.927 -0.762 4.241; H -0.396 0.782 3.540; H -1.971 0.664 4.347; H -2.641 -2.119 3.112; H -3.528 -1.522 1.712; H -3.778 -0.772 3.295; H -1.747 1.878 2.062; H -3.407 1.260 1.964; H -1.460 3.005 0.189; H -3.224 2.891 -0.086; H -2.083 2.402 -1.356; H -3.011 -0.827 -0.151; H -4.196 0.502 -0.204; H -3.015 0.291 -1.518"}}, {"species": "Sn(dmamp)", "name": "(1-dimethylamino-2-methyl-2-propoxo)tin", "formula": "C6H14NOSn", "spin": "doublet", "⟨S²⟩_in_ωB97M-V": 0.754, "spins_tried": ["doublet", "quartet"], "starts_relaxed": {"by the learned potential": 50, "by DFT, until clearly higher": 2}, "in_PBE0-D3(BJ)": {"bonds_to_the_centre": [{"ligand": "dmamp", "count": 1, "binds": "by 2 of its 2 possible donor atoms", "distances_Å": {"Sn–O": 2.038, "Sn–N": 2.429}, "sum_of_those_bonds'_orders": 1.13, "ligand's_intrinsic_charge_e": -0.31}], "angles_degrees": {"N–Sn–O": [77]}, "centre's_charge_e": {"intrinsic": 0.31, "Bader": 0.61}, "centre's_intrinsic_spin_population": 0.94, "dipole_moment_D": 4.53, "highest_filled_level_eV": -3.73, "orbital_gap_eV": 2.72, "zero_point_energy_kJ_per_mol": 525.0, "entropy_at_298_K_J_per_mol_K": 441, "strongest_harmonic_infrared_bands_[cm⁻¹,km/mol]": [[617, 44], [969, 48], [1231, 68], [3012, 104], [3028, 48]], "atoms_Å": "Sn 0.000 0.000 0.000; O -0.408 1.996 0.054; C -0.135 2.670 1.245; C -0.874 4.003 1.225; C 1.364 2.933 1.388; C -0.720 1.842 2.407; N -0.351 0.417 2.368; C 0.847 0.131 3.156; C -1.450 -0.423 2.846; H -1.943 3.838 1.082; H -0.721 4.567 2.149; H -0.510 4.602 0.390; H 1.675 3.624 0.604; H 1.940 2.016 1.249; H 1.617 3.373 2.357; H -0.454 2.267 3.382; H -1.805 1.894 2.302; H 1.135 -0.912 3.018; H 0.657 0.309 4.222; H 1.672 0.759 2.834; H -2.331 -0.263 2.227; H -1.694 -0.196 3.892; H -1.163 -1.473 2.776"}}, {"species": "dmamp", "name": "1-dimethylamino-2-methyl-2-propoxyl radical", "formula": "C6H14NO", "smiles": "CN(C)CC(C)(C)[O]", "spin": "doublet", "⟨S²⟩_in_ωB97M-V": 0.758}], "run_times": ["search over shapes, conformers and spins, with the learned potential OrbMol-v2, 3 runs (22 to 45 atoms): 70 to 394 s each on 4 vCPUs (AMD EPYC).", "PBE0-D3(BJ) relaxations and vibrations, in the DFT code (45 atoms): 1,106 s on 16 vCPUs (AMD EPYC).", "single points in four functionals, with PBE0's charges and bond orders, in the DFT code (45 atoms): 402 s on 16 vCPUs (AMD EPYC).", "PBE0-D3(BJ) relaxations and vibrations, in the DFT code, 2 runs (22 to 23 atoms): 129 to 464 s each on 8 vCPUs (AMD EPYC).", "single points in four functionals, with PBE0's charges and bond orders, in the DFT code, 2 runs (22 to 23 atoms): 93 to 175 s each on 8 vCPUs (AMD EPYC).", "PBE0 single points without and with spin–orbit coupling, in the DFT code (45 atoms): 37 s on 16 vCPUs (AMD EPYC).", "PBE0 single points without and with spin–orbit coupling, in the DFT code, 2 runs (22 to 23 atoms): 120 to 184 s each on 8 vCPUs (AMD EPYC, Intel Xeon).", "PBE0-D3(BJ) single points of the two unrelaxed fragments, in the DFT code (23 atoms): 20 s on 16 vCPUs (AMD EPYC)."]}